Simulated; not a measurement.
{"formula": "Nb6VSn", "space_group": "Cmmm", "property": "Bader charges", "method": {"name": "r²SCAN, with Bader's analysis of the density", "program": "our DFT code", "known_error": "In our tests on over 100 crystals, our DFT code's and VASP's mean charges of an element differed by 0.01 e in the median, and by about 0.3 e at most, in perchlorates, where our DFT code's match a calculation with all the electrons."}, "notes": ["Sites are numbered by element in the order of the structure's list, and are given only where an element's atoms differ by 0.05 e or more.", "A Bader charge is not an oxidation state: in a salt it's usually smaller, and in an alloy it also counts how the atoms share the space.", "Our own script averages the atoms' charges, and gives any maximum of the density on a bond between two like atoms of a non-metal or metalloid to those atoms.", "Electrons between the atoms, as in an electride, count as an atom's unless the density has a maximum there.", "The values leave out spin–orbit coupling."], "values": {"mean_charges_e": {"Nb": 0.12, "V": 0.22, "Sn": -0.96}, "charges_of_unlike_sites_e": {"Nb1": 0.16, "Nb2": 0.11, "Nb3": 0.09}, "mean_basin_volumes_Å3": {"Nb": 17.7, "V": 13.7, "Sn": 22.5}}, "structure": {"cell": {"a": 6.759, "b": 9.277, "c": 4.548}, "sites": [["Nb", "4e", 0.25, 0.25, 0], ["Nb", "4h", 0.2171, 0, 0.5], ["Nb", "4j", 0, 0.2602, 0.5], ["V", "2a", 0, 0, 0], ["Sn", "2b", 0.5, 0, 0]], "relaxed_in": "r²SCAN", "starting_structure": "a calculated one from the Alexandria database"}, "ground_state": {"method": "r²SCAN", "program": "our DFT code", "energy_above_hull_meV_per_atom": 62, "magnetic_order": "none"}, "run_times": {"this_property": ["Our DFT code, r²SCAN single point with Bader charges (8 atoms, 648 k-points): 60 s on 4 vCPUs (Intel Xeon)."]}}